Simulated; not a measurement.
{"formula": "La2O3", "space_group": "P-3m1", "property": "core-level shift in X-ray photoemission", "of": {"line": "O 1s", "reference": "IrO₂, in space group 136"}, "method": {"name": "r²SCAN without spin–orbit coupling, with a core electron taken out of one atom in a supercell of 45 atoms, and the valence electrons relaxed (ΔSCF). Our own script subtracts the reference crystal's result", "program": "VASP 6.6.1, with our DFT code and pydefect 0.10.1 for a charged supercell's images", "known_error": "In our tests on 16 lines of oxides with a gap, 11 shifts were 0.4 to 1.5 eV above the measured ones, by 1.1 on average, and the others, which were Ti's and those of the narrow-gap Bi₂O₂Se, were up to 0.8 below them."}, "notes": ["The hole leaves the supercell charged. The screening part includes a correction of +0.51 eV for its periodic images, with the electrons' permittivity of 4.4 to 4.5 that our DFT code gives in r²SCAN.", "Counted from the valence band's top, as the known error's measurements of such crystals are too, a shift tells as much of that top as of the atom's charge. Counted from the Fermi level, as most spectra are, the line would lie higher by up to that top's real distance from the conduction band. The top is r²SCAN's, whose error differs between kinds of state, so a small shift between two crystals with unlike tops may be the functional's.", "The sites of O are numbered as the structure lists them, and a value without a site is the mean over its atoms.", "A positive shift is a higher binding energy than the reference's. The initial-state part is from the level's depth in the ground state, and the screening part is positive where the hole is screened less well than in the reference. Satellites, vibrations and surfaces are left out.", "The level's depth is from the crystal's own cell, and the screening part from two runs of the supercell with the same settings, with the hole and without. There the hole's atom is a species of its own, and the others may have softer PAW files.", "The reference was calculated at its measured structure.", "The remaining notes are on the crystal's structure and ground state.", "The gap in r²SCAN is typically 20 to 30% too narrow, by our tests."], "structure": {"cell": {"a": 3.935, "c": 6.126}, "sites": [["La", "2d", "1/3", "2/3", 0.2461], ["O", "1a", 0, 0, 0], ["O", "2d", "1/3", "2/3", 0.6461]], "relaxed_in": "r²SCAN", "starting_structure": "a calculated one from the Materials Project"}, "values": {"binding_energy_from_the_valence_band_top_eV": 527.22, "binding_energy_shift_eV": -2.78, "initial_state_part_eV": -3.99, "screening_part_eV": 1.21, "binding_energy_from_the_valence_band_top_by_site_eV": {"O1": 526.95, "O2": 527.36}, "binding_energy_shift_by_site_eV": {"O1": -3.05, "O2": -2.64}, "initial_state_part_by_site_eV": {"O1": -4.11, "O2": -3.93}, "screening_part_by_site_eV": {"O1": 1.06, "O2": 1.29}, "counted_from": "the valence band's top", "reference_counted_from": "the Fermi level"}, "ground_state": {"method": "r²SCAN", "program": "our DFT code", "energy_above_hull_meV_per_atom": 0, "magnetic_order": "none"}, "run_times": {"this_property": ["Our DFT code, r²SCAN DFPT permittivity and Born charges with their ground state (5 atoms, 144 k-points, 144-point k-mesh for the density and further k-points of its own for the field's response): 7 s on 4 vCPUs (AMD EPYC).", "pydefect, image-charge correction: 3 s on 4 vCPUs (AMD EPYC).", "Its runs, timed or not, include those on its reference."]}}